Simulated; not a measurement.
{"formula": "Sc5P4S", "space_group": "I4/m", "property": "optical response and colour of a metal", "method": {"name": "r²SCAN", "program": "dft", "known_error": "In our tests on 21 metals, its reflectance near 633 nm missed the measured one by 4 percentage points in the median, but by 19 to 28 in copper, TiN and AuAl₂, and in an earlier test by 38 in VN."}, "notes": ["The spectrum is that of independent particles, without local fields or spin–orbit coupling. The free electrons' damping isn't calculated, but taken as 0.1 eV. The transitions between bands are smeared by 0.1 eV, and their lifetimes, which would smooth peaks and dips, are left out.", "A reflectance is a flat surface's at normal incidence, and the colour is that of its mirror reflection in daylight. They and ε are means over polarisations. The film is free-standing and has that mean ε, and the sunlight is AM1.5G. The sphere is far smaller than the wavelength, and a value for a range is a mean over photon energy.", "The lowest plasmon is taken as the first energy at which ε₁ rises through zero with an ε₂ under 2, or under 5 if that zero is sharp. The strongest peak of energy loss can lie far higher."], "structure": {"cell": {"a": 8.378, "c": 5.292}, "sites": [["Sc", "2a", 0, 0, 0], ["Sc", "8h", 0.1961, 0.3983, 0], ["P", "8h", 0.1008, 0.7013, 0], ["S", "2b", 0, 0, 0.5]], "relaxed_in": "r²SCAN", "starting_structure": "a calculated one from the Alexandria database"}, "values": {"unscreened_plasma_energy_of_free_electrons_eV": 3.71, "least_unscreened_plasma_energy_over_polarisations_eV": 3.66, "polarisation_of_plasmon_and_onset": "none, as they are those of the mean ε", "lowest_plasmon_eV": 0.97, "interband_onset_eV": null, "width_of_clear_window_above_plasmon_eV": 0.0, "reflectance_percent": {"450 nm": 38, "550 nm": 38, "633 nm": 36, "650 nm": 36}, "permittivity_at_633_nm": {"ε1": 9.4, "ε2": 9.6}, "interband_ε2": {"0.5 eV": 2.3, "0.75 eV": 0.96, "1 eV": 1.1, "1.25 eV": 3.7, "1.5 eV": 7.9, "2 eV": 9.6, "3 eV": 11, "5 eV": 9.0}, "colour_CIELAB": {"L*": 68, "a*": -2, "b*": 0, "C*": 2}, "sunlight_absorbed_by_an_opaque_piece_percent": 61, "daylight_through_a_10_nm_film_percent": 37, "width_of_hyperbolic_range_eV": 0.0, "absorption_of_a_small_sphere_in_water_um2_per_um3": {"400 to 700 nm": 12, "700 to 1350 nm": 6.7}, "mean_interband_ε2_from_800_to_2500_nm": 2.9}, "ground_state": {"method": "r²SCAN", "program": "dft", "energy_above_hull_meV_per_atom": 0, "magnetic_order": "none"}, "notes_on_the_results": {"notes": ["The free electrons' plasma energy is 3.71 eV (3.7 across c and 3.8 along c). With the transitions between bands, the lowest plasmon lies at 0.97 eV, where the mean ε₁ rises through zero and ε₂, with the free electrons' part, is 2.4. With such a loss a zero counts only if its width is under a fifth of its energy, and this one's width is 0.12 eV, which depends on the assumed damping. By axis, the lowest plasmons are: 0.98 eV across c and 0.96 eV along c.", "Up to 8 eV, the mean ε₂ of the transitions between bands has a local peak of 11 at 2.4 eV. It is already over 1 at 0.3 eV, the lowest energy that is looked at, so no onset is given. But it falls under 1 higher up. Counting only energies below 5 eV, it stays there longest from 0.74 eV, and that stretch ends at 0.98 eV. It stays under 1 from the plasmon up to 0.98 eV, which is a clear window of 0.00 eV, less than the transitions are smeared by.", "Between 0.5 and 5 eV, a small sphere of it in water absorbs with its most prominent peak at 0.90 eV, where its cross-section for each volume is 35 μm² per μm³ and ε is −3.8 + 2.7i for the polarisation that absorbs most. By 5 eV that cross-section has risen further, to 46. The sphere's plasmon needs ε₁ near −3.5 and a small ε₂.", "From 6.18 eV to 6.37 eV, ε₁ is negative for one polarisation and positive for another, and that is the widest of several such stretches. But to count as hyperbolic it has to be larger in size than ε₂ in both, and no such range is 0.05 eV wide. Within that stretch it comes nearest at 6.28 eV, where ε is −0.39 + 5.8i across c and 0.33 + 5.9i along c."]}, "run_times": {"this_property": ["r²SCAN single point with independent-particle optics (10 atoms, 320 k-points, 80 empty bands, k·p interpolation between the k-points): 33 min on 4 vCPUs (AMD EPYC 9R45)."]}}